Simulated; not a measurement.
{"formula": "C4H16ClN8NpO6", "space_group": "C2/c", "property": "magnetic ground state among collinear orders", "method": {"name": "r²SCAN+rVV10", "program": "dft", "known_error": "On compounds of Ce, Yb and the actinides in our tests, it told rightly whether a magnet has a net moment or is an antiferromagnet in 29 of 41, and gave moments to 30 of 43 that have no magnetic order."}, "notes": ["The moments are spins alone, and a site's is that within a sphere whose radius is about 0.4 of its atom's shortest bond.", "A label such as O3 counts that element's sites, in the structure's order.", "The values with spin–orbit coupling rest on a further run, with no atom moved and the spins started along c. All the others leave it out. A small change in an actinide's spin doesn't show that the coupling matters little.", "A partly filled 5f shell has several states in r²SCAN, and a calculation can end in one that is up to 0.1 eV per atom above the lowest, with another gap and another ranking of the magnetic orders.", "The moments on neptunium are the spins alone, without the orbital moment, which opposes the spin and is usually as large or larger. The real moments on neptunium, and their order, may be quite different, or they may vanish.", "r²SCAN puts the filled 5f levels of neptunium too high and the empty ones too low, so the real gap may be much wider than r²SCAN's.", "With spin–orbit coupling a gap in r²SCAN+rVV10 is usually too narrow, so it needn't be nearer the real one than the gap without."], "caution": "Some of these results are doubtful; see the notes after them.", "values": {"magnetic_order": "ferromagnetic", "kind_of_order_is_decided_in_this_method": false, "net_moment_μB_per_formula_unit": 2.0, "magnetisation_T": 0.068, "site_moments_μB": {"Np": 1.55, "O3": -0.08}, "with_spin_orbit": {"sizes_of_spin_moments_μB": {"Np": 1.44}, "net_spin_moment_μB_per_formula_unit": 1.87}, "without_it_on_the_same_k_points": {"sizes_of_spin_moments_μB": {"Np": 1.55}, "net_spin_moment_μB_per_formula_unit": 2.0}, "list_of_orders": [{"order": "spins opposed in half of the Np–Np pairs at 6.90 Å and all at 7.76 Å", "energy_meV_per_magnetic_atom": -29}, {"order": "spins opposed in none of the Np–Np pairs at 6.90 Å and all at 7.76 Å", "energy_meV_per_magnetic_atom": -29}, {"order": "spins opposed in half of the Np–Np pairs at 6.90 Å and half at 7.76 Å", "energy_meV_per_magnetic_atom": -29}, {"order": "spins opposed in all of the Np–Np pairs at 6.90 Å and half at 7.76 Å", "energy_meV_per_magnetic_atom": -29}, {"order": "parallel spins", "energy_meV_per_magnetic_atom": 0}]}, "structure": {"cell": {"a": 10.144, "b": 12.137, "c": 11.448, "beta": 101.53}, "sites": [["Np", "4e", 0, 0.216, 0.25], ["C", "8f", 0.0762, 0.3397, 0.9964], ["C", "8f", 0.1209, 0.0353, 0.6718], ["O", "8f", 0.0567, 0.0537, 0.1452], ["O", "8f", 0.1096, 0.2744, 0.0837], ["O", "8f", 0.1641, 0.2149, 0.3512], ["N", "8f", 0.0512, 0.3725, 0.5405], ["N", "8f", 0.1337, 0.1068, 0.586], ["N", "8f", 0.1701, 0.3792, 0.9396], ["N", "8f", 0.1772, 0.0597, 0.7851], ["H", "8f", 0.0747, 0.4271, 0.6082], ["H", "8f", 0.0752, 0.0942, 0.5044], ["H", "8f", 0.1205, 0.3521, 0.4922], ["H", "8f", 0.1401, 0.4294, 0.8684], ["H", "8f", 0.1743, 0.0023, 0.848], ["H", "8f", 0.1827, 0.1794, 0.6052], ["H", "8f", 0.2399, 0.1247, 0.8063], ["H", "8f", 0.2575, 0.337, 0.9453], ["Cl", "4e", 0, 0.4513, 0.25]], "relaxed_in": "r²SCAN+rVV10", "starting_structure": "a measured one from the Crystallography Open Database"}, "ground_state": {"method": "r²SCAN+rVV10", "program": "dft", "energy_above_hull_meV_per_atom": 26}, "notes_on_the_results": {"notes": ["By their coarse meshes of k-points, the list's energies can be several meV off.", "Its volume ends 5% smaller than in the measured structure from which it began. The calculation leaves out thermal and zero-point expansion.", "The magnetic order is undecided, since the lowest states are too close to rank with confidence. One of them has opposed spins and no net moment, and the values are for another.", "This is the lowest state found from ten collinear starts. The list's distances and energies, per Np, are from rougher runs with fewer k-points, on the structure relaxed from parallel spins. With the full k-points, and relaxed only where that promised a gain, the best other state (spins opposed in all of the pairs at 6.90 Å and all at 7.76 Å) lies within 0.1 meV per Np of it. The list leaves out further states, from −29 up.", "The rougher runs and the final ones disagree by far more than their k-points explain, so they probably reached different fillings of the orbitals. So the differences from parallel spins in the list aren't couplings of the spins, and the order is in doubt."]}}